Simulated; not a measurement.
{"formula": "K2CuNbS4", "space_group": "Fddd", "property": "electric field gradients and quadrupole couplings", "method": {"name": "r²SCAN+rVV10", "program": "dft", "known_error": "In our tests on 74 crystals, 83 quadrupole couplings of various elements lay typically 10% from the measured ones, and within 25% four times in five, though small ones can be far off."}, "notes": ["The gradients are for atoms at rest. Vzz is the tensor's principal value of largest size. A coupling is the size of eQVzz/h, for the isotope's tabulated quadrupole moment Q (Stone, IAEA, INDC(NDS)-0833, 2021).", "The remaining notes are on the crystal's structure and ground state.", "r²SCAN+rVV10 puts Cu's and Ag's filled d levels too high, so such a compound's gap is typically 0.6 to 1.1 eV too narrow, and can close."], "values": {"sites": {"K": {"Vzz_1e21_V_per_m2": 0.72, "asymmetry": 0.47, "isotope": "39K", "quadrupole_coupling_size_MHz": 1.05, "highest_NQR_line_MHz": 0.543}, "Cu": {"Vzz_1e21_V_per_m2": -1.55, "asymmetry": 0.51, "Vzz_axis": "along a", "isotope": "63Cu", "quadrupole_coupling_size_MHz": 8.25, "highest_NQR_line_MHz": 4.3}, "Nb": {"Vzz_1e21_V_per_m2": -5.08, "asymmetry": 0.7, "isotope": "93Nb", "quadrupole_coupling_size_MHz": 39.3, "highest_NQR_line_MHz": 6.29}, "S": {"Vzz_1e21_V_per_m2": 4.44, "asymmetry": 0.19, "isotope": "33S", "quadrupole_coupling_size_MHz": 7.45, "highest_NQR_line_MHz": 3.75}}}, "structure": {"origin_choice": 2, "cell": {"a": 5.525, "b": 12.969, "c": 22.868}, "sites": [["K", "16g", 0.125, 0.125, 0.446], ["Cu", "8a", 0.125, 0.125, 0.125], ["Nb", "8b", 0.125, 0.125, 0.625], ["S", "32h", 0.1196, 0.2732, 0.9313]], "relaxed_in": "r²SCAN+rVV10", "starting_structure": "a measured one from the Crystallography Open Database"}, "ground_state": {"method": "r²SCAN+rVV10", "program": "dft", "energy_above_hull_meV_per_atom": 0, "magnetic_order": "none"}, "notes_on_the_results": {"notes": ["By Löwdin's projections, Cu's d orbitals hold 9.71 electrons, and dxy + dx²−y² − (dxz + dyz)/2 − dz² is +0.03, with z along the axis of Vzz. These counts move charge from anions to cations, so they compare only between sites with like neighbours, and to about 0.03 electron. A positive imbalance makes Vzz more positive, but uneven p orbitals, which aren't counted, often outweigh it."]}, "run_times": {"this_property": ["r²SCAN+rVV10 single point with electric field gradients (16 atoms, 160 k-points): 14 s on 16 vCPUs (AMD EPYC).", "r²SCAN+rVV10 single point (16 atoms, 160 k-points): 15 s on 16 vCPUs (AMD EPYC).", "Together these used 7.7 vCPU-minutes."]}}